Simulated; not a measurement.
{"formula": "HfNbMn", "space_group": "Imma", "property": "altermagnetism and spin splitting", "method": {"name": "r²SCAN", "program": "dft", "known_error": "Its classing of a given order agreed with a second analysis for all 137 antiferromagnets in our tests, so it is as sure as the calculated order and structure."}, "notes": ["The values leave out spin–orbit coupling.", "The remaining notes are on the crystal's structure and ground state.", "r²SCAN can give a metal moments that are too large, or that the real one lacks, and can choose the wrong order."], "structure": {"cell": {"a": 5.249, "b": 5.33, "c": 7.629}, "sites": [["Hf", "4e", 0, 0.25, 0.6236], ["Nb", "4a", 0, 0, 0], ["Mn", "4c", 0.25, 0.25, 0.25]], "relaxed_in": "r²SCAN", "starting_structure": "a calculated one from the Alexandria database"}, "values": {"is_altermagnet": false, "largest_spin_moment_within_a_sphere_μB": 2.98, "best_other_order_less_best_altermagnet_meV_per_magnetic_atom": -83}, "ground_state": {"method": "r²SCAN", "program": "dft", "energy_above_hull_meV_per_atom": 50, "magnetic_order": "antiferromagnetic"}, "notes_on_the_results": {"notes": ["In the calculated order, spins are opposed in all of the Mn–Mn pairs at 2.62 Å. The real crystal's pattern can be another.", "It isn't an altermagnet, since a translation takes one spin's atoms to the other's, which makes the two spins' bands the same at every k-point. Of the orders that were searched, the best altermagnet lies 83 meV per Mn higher. That compares the best order of each sort on the structure and k-points of the search's rougher runs, and so leaves out what each gains by relaxing."]}}